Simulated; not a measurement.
{"material": "amorphous SiO₂/largely crystalline HfO₂ with an oxide layer of 50% Mg and 50% Nb", "family": "dipole layers between amorphous silica and largely crystalline hafnia", "design": {"dopant": "Nb", "codopant": "Mg", "share": 50}, "added_cations_1e14_per_cm2": {"Mg": 3.63, "Nb": 3.63}, "method": "Learned potentials made this structure. NEP89 quenched the two films, and PET-MAD relaxed them, and then, with every mass set to 25 u, melted the middle of the stack at 5000 K, held it at 3200 K for 4.5 ps, cooled it to 1400 K in 9 ps and then to 100 K, and relaxed it. r²SCAN at 500 eV (PAW, Γ point, dipole correction) then relaxed it for up to 12 steps, towards 0.12 eV/Å. Atoms tagged 0 stayed where the potentials put them, and those tagged 2 moved as one body. The undoped stacks' and crystalline oxides' values were calculated beforehand in the DFT code, with the same PAW files. A threshold shift is the vacuum step of a blank, which is the same stack with a layer of HfO₂, less this stack's.", "check_against_measurements": "This method missed its check: for six elements, differences between mean shifts were 0.32 V off, where 0.25 was allowed and predicting no change gives 0.44. That supports a large change's direction, and not its size. The other quantities are unchecked. No measured shift was compared for Nb.", "limits": "There is no silicon channel, gate metal or fixed charge, and the layer was put at the interface by hand. The potentials have no explicit long-range electrostatics. PET-MAD's energies favour large dipoles more than r²SCAN's do, so it probably exaggerates differences between layers. The slab's free faces can set its gap. The melt's height is fixed by an assumed volume for each oxide, which the added thickness mostly repeats.", "note": "This is one small glass. Its step scatters from glass to glass by 0.6 to 1.2 V, depending on the layer, so only the mean of many is a prediction. A state's shares are as the DFT code divides it among the atoms, and another division would give other shares.", "zero_of_the_shifts": "The blank only adds HfO₂ to HfO₂, which should shift nothing, yet its vacuum step lies 0.26 ± 0.05 V from that of the stack with no layer, for an unknown cause. So the zero of these shifts is unsure by about that much, and those from the blank were mostly more negative than the measured ones. This layer's mean shift is negative from the blank and positive from the stack with no layer, so the calculation doesn't show which way it moves a threshold.", "threshold_shift_of_all_cells_V": {"mean": -0.062, "standard_error": 0.082, "cells": 128, "mean_from_the_stack_with_no_layer": 0.203}, "r2SCAN": {"vacuum_step_hafnia_less_silica_eV": -1.984, "slab_gap_eV": 2.332, "highest_filled_state_shares": {"O": 0.95, "Si": 0.04, "Hf": 0.0, "Mg": 0.01, "Nb": 0.0}, "lowest_empty_state_shares": {"O": 0.32, "Si": 0.0, "Hf": 0.08, "Mg": 0.0, "Nb": 0.6}, "threshold_shift_V": 0.391, "largest_force_left_eV_per_angstrom": 0.356, "dopants": {"Mg": {"effective_coordination_number": 4.52, "oxygen_bond_angstrom": 2.044, "share_of_its_oxygens_on_Si": 0.33, "share_of_its_oxygens_on_Hf": 0.73}, "Nb": {"effective_coordination_number": 4.63, "oxygen_bond_angstrom": 1.925, "share_of_its_oxygens_on_Si": 0.05, "share_of_its_oxygens_on_Hf": 0.89}}, "Si_O_Si_bridges": 44, "oxygens_on_one_Si": 8, "O_O_bonds": 0}, "structure_from_the_learned_potentials": {"cell_angstrom": [10.5, 10.5, 29.0], "elements": "O O O Si O O Si O O Si Si Si O O Si Si O Si O Si O Si Si Si O O Si O Si O O O Si Si O O Si O O Si O O Si O O O O O O O O O O Si O Si Si O O Si O O O O O O O O Si O O O O O O O Hf Hf Hf Hf Hf Hf O Hf O Hf O O O O Hf O Hf O O O Hf O O Hf O O O O O O Hf Hf O O O O Hf Hf O O O O O O O O O O Hf O O O O O Hf Hf Hf Hf O Hf O Hf O O O O O Hf O O O Mg Nb Mg O Nb O O O O Nb O O Nb O O O Mg O Mg", "tags": "1001000010000011101111011111001000101000010000101111001100011000011101012112222121111112122211222211221111112121212121112122212122112222121212211111111111111111111111", "positions_angstrom": [[4.675, 9.886, 18.071], [1.394, 6.51, 7.556], [8.62, 4.161, 5.298], [0.498, 6.45, 11.048], [8.257, 10.079, 8.838], [5.277, 7.773, 5.77], [3.845, 8.242, 6.338], [9.301, 0.424, 6.736], [5.089, 8.261, 10.364], [4.896, 7.31, 9.048], [1.675, 0.043, 8.924], [8.517, 4.153, 8.426], [9.757, 8.275, 7.47], [2.667, 0.768, 7.887], [8.386, 9.877, 10.461], [7.092, 2.177, 11.122], [5.751, 2.314, 12.11], [6.628, 7.547, 6.624], [4.319, 5.91, 9.688], [2.685, 0.094, 11.935], [4.066, 2.159, 10.044], [8.742, 7.958, 16.032], [4.367, 3.67, 6.341], [4.713, 8.168, 11.969], [10.016, 9.953, 10.819], [10.034, 5.292, 11.637], [8.519, 4.749, 11.407], [0.585, 7.749, 12.036], [2.022, 5.938, 6.173], [6.277, 7.185, 8.191], [7.892, 8.658, 11.33], [3.202, 4.806, 6.206], [3.911, 0.792, 6.876], [8.727, 9.536, 7.387], [6.526, 2.626, 9.656], [3.847, 7.892, 7.942], [0.045, 9.268, 12.18], [3.892, 2.138, 5.918], [4.679, 3.568, 7.93], [0.535, 7.675, 8.276], [0.061, 2.708, 6.467], [8.285, 3.14, 11.632], [7.195, 4.681, 5.968], [7.486, 8.92, 6.556], [1.434, 8.998, 8.52], [0.747, 5.16, 5.456], [9.861, 9.14, 16.246], [3.81, 9.864, 6.095], [10.472, 7.032, 9.642], [7.635, 0.701, 11.034], [5.795, 8.12, 13.145], [3.196, 1.575, 12.362], [7.202, 4.192, 7.506], [10.064, 4.243, 6.118], [7.641, 5.417, 12.592], [3.503, 5.618, 11.079], [5.148, 2.332, 8.859], [7.341, 6.294, 5.907], [0.371, 0.977, 8.722], [4.204, 2.59, 11.596], [2.295, 0.058, 10.389], [2.702, 7.331, 5.584], [9.688, 4.899, 7.569], [8.979, 2.593, 8.543], [5.714, 4.137, 5.49], [1.92, 5.729, 10.821], [3.836, 4.158, 11.72], [8.23, 4.936, 9.814], [9.943, 1.676, 7.591], [3.876, 6.772, 12.145], [5.21, 1.019, 7.872], [3.766, 9.465, 12.266], [9.889, 0.885, 23.702], [0.236, 3.857, 17.559], [9.893, 1.156, 16.33], [1.14, 3.279, 21.686], [2.892, 4.696, 22.167], [1.14, 2.033, 23.274], [8.146, 7.278, 23.277], [2.934, 6.058, 17.302], [6.392, 4.697, 22.166], [7.985, 3.329, 19.503], [8.047, 9.565, 18.081], [8.231, 8.158, 19.564], [6.479, 5.841, 15.67], [3.633, 9.515, 16.182], [6.398, 9.751, 20.079], [8.151, 8.527, 21.694], [6.773, 1.22, 16.539], [1.142, 5.806, 21.887], [9.893, 9.942, 22.18], [1.143, 8.528, 21.694], [9.857, 0.058, 18.034], [1.154, 6.035, 18.467], [9.896, 8.574, 23.656], [2.891, 8.576, 23.65], [8.141, 2.031, 23.272], [2.889, 3.328, 23.642], [3.331, 2.348, 19.185], [7.851, 5.037, 14.542], [9.89, 3.327, 23.647], [4.64, 0.558, 21.883], [9.866, 9.617, 19.979], [7.188, 0.467, 13.709], [2.783, 4.094, 16.529], [6.366, 7.283, 19.06], [4.763, 8.434, 19.57], [1.083, 3.655, 19.341], [4.643, 5.81, 21.879], [2.984, 9.717, 20.138], [6.389, 3.327, 23.638], [2.886, 4.588, 20.057], [2.889, 9.944, 22.176], [6.577, 0.493, 18.388], [2.896, 6.133, 23.695], [6.379, 4.555, 20.086], [8.143, 0.554, 21.888], [9.815, 4.169, 20.058], [1.379, 1.881, 14.672], [8.441, 1.518, 18.732], [2.891, 0.888, 23.698], [7.403, 8.488, 15.338], [1.139, 0.556, 21.889], [4.638, 3.284, 21.683], [6.391, 9.945, 22.175], [1.224, 9.485, 18.187], [6.393, 6.134, 23.694], [9.62, 9.491, 13.505], [8.147, 3.278, 21.686], [8.144, 5.807, 21.883], [0.301, 0.011, 14.88], [2.478, 0.593, 18.804], [4.64, 2.034, 23.268], [4.644, 7.28, 23.273], [9.892, 6.132, 23.699], [9.893, 4.694, 22.171], [0.768, 1.585, 18.986], [1.143, 7.279, 23.278], [7.911, 4.207, 17.766], [6.394, 8.576, 23.647], [1.918, 9.553, 15.287], [4.642, 8.532, 21.691], [6.389, 0.887, 23.696], [1.065, 7.948, 19.599], [2.964, 1.001, 16.856], [4.02, 7.502, 16.239], [8.778, 7.053, 17.48], [7.559, 9.058, 13.245], [4.626, 3.735, 19.533], [5.727, 7.51, 15.005], [4.676, 4.963, 18.103], [6.165, 1.452, 14.744], [1.284, 10.259, 12.729], [3.164, 7.382, 18.946], [1.291, 6.193, 16.003], [4.919, 10.322, 15.064], [2.814, 2.477, 15.631], [5.968, 2.255, 19.216], [9.234, 6.645, 15.147], [10.257, 5.55, 16.739], [4.382, 2.475, 14.68], [9.831, 7.084, 19.91], [7.236, 3.099, 14.808], [6.62, 5.732, 17.681], [9.493, 4.263, 15.486], [8.631, 2.713, 16.441]]}, "structure_after_r2SCAN": {"cell_angstrom": [10.5, 10.5, 29.0], "elements": "O O O Si O O Si O O Si Si Si O O Si Si O Si O Si O Si Si Si O O Si O Si O O O Si Si O O Si O O Si O O Si O O O O O O O O O O Si O Si Si O O Si O O O O O O O O Si O O O O O O O Hf Hf Hf Hf Hf Hf O Hf O Hf O O O O Hf O Hf O O O Hf O O Hf O O O O O O Hf Hf O O O O Hf Hf O O O O O O O O O O Hf O O O O O Hf Hf Hf Hf O Hf O Hf O O O O O Hf O O O Mg Nb Mg O Nb O O O O Nb O O Nb O O O Mg O Mg", "tags": "1001000010000011101111011111001000101000010000101111001100011000011101012112222121111112122211222211221111112121212121112122212122112222121212211111111111111111111111", "positions_angstrom": [[4.568, 10.07, 17.984], [1.394, 6.51, 7.556], [8.62, 4.161, 5.298], [0.508, 6.48, 11.069], [8.257, 10.079, 8.838], [5.277, 7.773, 5.77], [3.845, 8.242, 6.338], [9.301, 0.424, 6.736], [5.069, 8.289, 10.348], [4.896, 7.31, 9.048], [1.675, 0.043, 8.924], [8.517, 4.153, 8.426], [9.757, 8.275, 7.47], [2.667, 0.768, 7.887], [8.408, 9.89, 10.45], [7.106, 2.185, 11.109], [5.768, 2.313, 12.113], [6.628, 7.547, 6.624], [4.333, 5.914, 9.703], [2.666, 0.091, 11.926], [4.079, 2.155, 10.051], [8.647, 8.178, 16.006], [4.367, 3.67, 6.341], [4.704, 8.187, 11.948], [10.032, 9.98, 10.795], [10.055, 5.293, 11.626], [8.534, 4.767, 11.391], [0.538, 7.776, 12.067], [2.022, 5.938, 6.173], [6.277, 7.185, 8.191], [7.944, 8.673, 11.339], [3.202, 4.806, 6.206], [3.911, 0.792, 6.876], [8.727, 9.536, 7.387], [6.53, 2.632, 9.651], [3.847, 7.892, 7.942], [0.013, 9.304, 12.178], [3.892, 2.138, 5.918], [4.679, 3.568, 7.93], [0.535, 7.675, 8.276], [0.061, 2.708, 6.467], [8.289, 3.161, 11.621], [7.195, 4.681, 5.968], [7.486, 8.92, 6.556], [1.434, 8.998, 8.52], [0.747, 5.16, 5.456], [9.792, 9.336, 16.206], [3.81, 9.864, 6.095], [10.491, 7.039, 9.653], [7.638, 0.702, 11.038], [5.815, 8.238, 13.088], [3.217, 1.553, 12.357], [7.202, 4.192, 7.506], [10.064, 4.243, 6.118], [7.668, 5.466, 12.564], [3.533, 5.626, 11.102], [5.148, 2.332, 8.859], [7.341, 6.294, 5.907], [0.371, 0.977, 8.722], [4.212, 2.587, 11.601], [2.309, 0.065, 10.378], [2.702, 7.331, 5.584], [9.688, 4.899, 7.569], [8.979, 2.593, 8.543], [5.714, 4.137, 5.49], [1.951, 5.792, 10.88], [3.84, 4.152, 11.722], [8.234, 4.95, 9.806], [9.943, 1.676, 7.591], [3.965, 6.747, 12.18], [5.21, 1.019, 7.872], [3.682, 9.412, 12.271], [9.805, 1.053, 23.64], [0.605, 4.428, 17.682], [9.79, 1.379, 16.242], [1.055, 3.446, 21.624], [2.808, 4.863, 22.105], [1.055, 2.201, 23.212], [8.061, 7.445, 23.215], [2.886, 6.287, 17.14], [6.307, 4.864, 22.104], [7.922, 3.501, 19.447], [7.976, 9.768, 18.025], [8.216, 8.324, 19.47], [6.466, 6.01, 15.593], [3.605, 9.746, 16.062], [6.293, 9.97, 20.012], [8.067, 8.695, 21.632], [6.668, 1.426, 16.461], [1.057, 5.974, 21.824], [9.808, 10.109, 22.118], [1.059, 8.695, 21.631], [9.8, 0.277, 17.933], [1.049, 6.932, 17.901], [9.811, 8.742, 23.594], [2.807, 8.744, 23.588], [8.056, 2.198, 23.21], [2.805, 3.496, 23.58], [3.151, 2.54, 19.218], [7.862, 5.206, 14.528], [9.806, 3.494, 23.585], [4.556, 0.725, 21.821], [9.827, 9.815, 19.873], [7.263, 0.627, 13.71], [2.902, 4.3, 16.327], [6.313, 7.474, 19.025], [4.701, 8.606, 19.516], [1.08, 3.642, 19.385], [4.558, 5.978, 21.816], [2.87, 9.867, 20.051], [6.304, 3.495, 23.576], [2.796, 4.8, 19.972], [2.805, 10.112, 22.114], [6.503, 0.686, 18.313], [2.812, 6.301, 23.633], [6.283, 4.724, 20.036], [8.059, 0.722, 21.825], [9.744, 4.266, 19.996], [1.336, 2.064, 14.603], [8.353, 1.714, 18.65], [2.806, 1.055, 23.636], [7.313, 8.683, 15.296], [1.054, 0.723, 21.827], [4.554, 3.451, 21.621], [6.306, 10.112, 22.113], [1.2, 9.789, 18.034], [6.308, 6.301, 23.632], [9.581, 9.601, 13.482], [8.062, 3.446, 21.623], [8.059, 5.974, 21.821], [0.243, 0.219, 14.802], [2.507, 0.77, 18.661], [4.555, 2.201, 23.206], [4.56, 7.448, 23.211], [9.807, 6.299, 23.637], [9.808, 4.861, 22.109], [0.716, 1.714, 18.844], [1.058, 7.446, 23.216], [7.774, 4.334, 17.723], [6.309, 8.743, 23.585], [1.854, 9.776, 15.246], [4.558, 8.7, 21.629], [6.304, 1.055, 23.634], [1.044, 8.284, 19.453], [3.03, 1.26, 16.737], [3.978, 7.7, 16.148], [8.612, 7.256, 17.415], [7.548, 9.21, 13.208], [4.554, 3.95, 19.453], [5.671, 7.665, 14.935], [4.615, 5.156, 18.032], [6.148, 1.625, 14.63], [1.253, 10.312, 12.706], [3.16, 7.495, 18.923], [1.381, 6.196, 15.607], [4.886, 10.5, 14.916], [2.832, 2.694, 15.466], [5.816, 2.443, 19.086], [9.223, 6.902, 15.079], [10.374, 5.888, 16.539], [4.394, 2.667, 14.493], [9.848, 7.308, 19.811], [7.236, 3.274, 14.73], [6.644, 5.965, 17.6], [9.44, 4.448, 15.616], [8.4, 2.847, 16.358]]}, "run_times": ["melt and quench of 2 cells with the learned potential PET-MAD, 64 runs (166 atoms): 3,460 to 5,289 s each on 4 vCPUs (AMD EPYC).", "r²SCAN relaxation, 128 runs (166 atoms): 103 to 1,461 s each on 16 vCPUs (AMD EPYC, Intel Xeon).", "HSE06 single point, 4 runs (166 atoms): 423 to 511 s each on 16 vCPUs (AMD EPYC)."]}